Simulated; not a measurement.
{"formula": "Zn7Mo6O24", "space_group": "P-1", "property": "effective masses", "method": {"name": "r²SCAN+U without spin–orbit coupling or phonons, as the bare bands' conductivity masses, averaged over each edge's carriers at 300 K", "program": "The DFT code and BoltzTraP2 26.3.1"}, "notes": ["A carrier's mass is the harmonic mean over directions.", "The distance to the next band is the least at one k-point, among the states within 0.1 eV of the edge.", "The moments are held in their order, which a real crystal may have lost at 300 K. Another order, even of nearly the same energy, can halve or double a heavy mass.", "Values are capped at 50 mₑ. A heavier mass is only rough, and the interpolation's noise can make it far too light.", "These masses can depend strongly on the U, and with the same U two codes differed by a quarter in one of our tests. Real carriers in such a crystal may hop as small polarons, which are left out.", "Coordinates of k are in the reciprocal axes of the conventional cell.", "The remaining notes are on the crystal's structure and ground state.", "The gap in r²SCAN+U may be too narrow, but a U on Mo or W can also open a gap in a crystal that is really a metal.", "r²SCAN+U can choose the wrong magnetic order, or give one to a crystal that really has none.", "A U can give moments to a compound with one d electron that really has none, as it does the metal SrVO₃, and VO₂, whose ions really pair."], "caution": "Some of these results are doubtful; see the notes after them.", "structure": {"cell": {"a": 6.99, "b": 8.171, "c": 9.907, "alpha": 103.95, "beta": 105.17, "gamma": 100.94}, "sites": [["Zn", "1a", 0, 0, 0], ["Zn", "2i", 0.0424, 0.6966, 0.5091], ["Zn", "2i", 0.2673, 0.7769, 0.2766], ["Zn", "2i", 0.3854, 0.4517, 0.1057], ["Mo", "2i", 0.0971, 0.5935, 0.8418], ["Mo", "2i", 0.227, 0.149, 0.7726], ["Mo", "2i", 0.4088, 0.226, 0.3849], ["O", "2i", 0.0182, 0.2213, 0.6783], ["O", "2i", 0.0599, 0.55, 0.6454], ["O", "2i", 0.1121, 0.8086, 0.9502], ["O", "2i", 0.1477, 0.536, 0.1484], ["O", "2i", 0.1767, 0.9269, 0.6841], ["O", "2i", 0.229, 0.1772, 0.9578], ["O", "2i", 0.2408, 0.2795, 0.4792], ["O", "2i", 0.2862, 0.0113, 0.2588], ["O", "2i", 0.3312, 0.5233, 0.9155], ["O", "2i", 0.3502, 0.7613, 0.4839], ["O", "2i", 0.4459, 0.3688, 0.2825], ["O", "2i", 0.4703, 0.253, 0.7673]], "relaxed_in": "r²SCAN+U (U = 2.7 eV on Mo)", "starting_structure": "a calculated one from the Materials Project"}, "values": {"electron_mass_mₑ": 8.0, "electron_masses_by_direction_mₑ": {"at 24° from the normal to the bc plane": 4.6, "at 15° from [11−1]": 8.4, "at 13° from the normal to the ac plane": 26}, "electron_density_of_states_mass_mₑ": 7.3, "effective_density_of_conduction_states_at_300_K_per_cm3": 5e+20, "conduction_bottom_at": "zone-boundary point k = (0, 0.5, 0)", "distance_to_the_next_conduction_band_of_its_spin_eV": 0.03, "hole_mass_mₑ": 16, "hole_masses_by_direction_mₑ": {"at 6° from b": 7.3, "at 17° from a": 22, "normal to the ab plane": "over 50"}, "hole_density_of_states_mass_mₑ": 11, "effective_density_of_valence_states_at_300_K_per_cm3": 9.2e+20, "valence_top_at": "zone-boundary point k = (−0.5, 0.5, 0.5)", "distance_to_the_next_valence_band_of_its_spin_eV": 2.26}, "ground_state": {"method": "r²SCAN+U", "program": "dft", "energy_above_hull_meV_per_atom": 65, "magnetic_order": "antiferromagnetic"}, "notes_on_the_results": {"notes": ["Holes, whose edge lies at the zone-boundary point k = (−0.5, 0.5, 0.5): 7.33 mₑ at 6° from b, 21.8 at 17° from a and 920 normal to the ab plane, with a harmonic mean of 16.4. Their density-of-states mass, with all bands and valleys, is 11.0 mₑ. At the edge's own wavevector, the next band of its spin lies 2.38 eV lower. Among the states within 0.1 eV of the edge, that vertical distance falls to about 2.26 eV."], "on_the_method": {"known_error": "We have no test on magnets or on bands as narrow as its electrons' and holes', whose masses depend strongly on the functional and the U, and whose real carriers often hop as small polarons."}}, "run_times": {"this_property": ["r²SCAN+U single point with band energies, 5 runs (37 atoms, 84 k-points, spin-polarised): from 1.8 min (bands at 7 k-points) to 7.3 min (bands at 320 k-points) on 16 vCPUs (AMD EPYC), summing to 25 min.", "BoltzTraP2, band interpolation and Boltzmann transport (37 atoms, 18 bands, 322 irreducible k-points): 7 s on 4 vCPUs (AMD EPYC).", "Together these used 6.7 vCPU-hours."]}}